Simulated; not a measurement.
{"formula": "BiAmO3", "space_group": "C2/m", "property": "band gap", "method": {"name": "HSE06, without phonons or spin–orbit coupling", "program": "our DFT code", "known_error": "We have no test on such magnets, and in our tests on four magnetic dioxides of actinides HSE06 missed the measured gap by 0.3 eV on average."}, "notes": ["Whether the gap is direct is judged in the zone of the magnetic cell, which is twice as large as the crystal's primitive cell and folds its bands.", "With americium this gap may depend on the code: in our one test, of its diiodide, VASP's was 0.4 eV narrower than our DFT code's.", "Spin–orbit coupling, which is left out, may narrow this gap.", "In our tests on 266 insulators with bismuth, it took 0.45 eV off the gap in the median, and up to 1.7.", "HSE06 with spin–orbit coupling isn't set up here for magnets.", "The remaining notes are on the crystal's structure and ground state.", "Nearly all the compounds of Am from which the hull is built are copies of like elements' compounds, so a missing competing phase is likelier than usual.", "A partly filled 5f shell has several states in r²SCAN, and a calculation can end in one that is up to 0.1 eV per atom above the lowest, with another gap and another ranking of the magnetic orders. In our tests against measurement, r²SCAN bound trivalent americium too weakly, by about 0.8 eV for each Am atom, and tetravalent by 0.4. So it can make americium divalent where it really isn't.", "The ground state's moments on americium are the spins alone, without the orbital moments that spin–orbit coupling brings. In trivalent americium, the usual kind, the orbital moment cancels the spin, so americium may really have no moment.", "r²SCAN puts the filled 5f levels of americium too high and the empty ones too low, so the real gap may be much wider than r²SCAN's, as it was by 1.5 to 2 eV in our tests of three dioxides.", "The ground state's two gaps alone don't show whether spin–orbit coupling has inverted the bands.", "r²SCAN can choose the wrong magnetic order, or give one to a crystal that really has none."], "caution": "The crystal's structure or ground state is in some doubt; see the notes after the results.", "values": {"band_gap_eV": 2.03, "gap_type": "direct", "least_direct_gap_eV": 2.03, "band_gap_with_spin_orbit_eV": null}, "structure": {"cell": {"a": 12.985, "b": 3.917, "c": 6.919, "beta": 105.45}, "sites": [["Bi", "4i", 0.1108, 0, 0.3644], ["Am", "4i", 0.3729, 0, 0.0866], ["O", "4i", 0.0604, 0, 0.7115], ["O", "4i", 0.1971, 0, 0.1114], ["O", "4i", 0.4305, 0, 0.7843]], "relaxed_in": "r²SCAN", "starting_structure": "a guess, made by putting other elements into another crystal's structure, with its cell estimated from like compounds, by learned potentials and a fit to DFT's volumes"}, "ground_state": {"method": "r²SCAN", "program": "our DFT code", "energy_above_hull_meV_per_atom": 50, "band_gap_eV": 0.36, "band_gap_with_spin_orbit_eV": 0.22, "magnetic_order": "antiferromagnetic"}, "notes_on_the_results": {"notes": ["The remaining notes are on the crystal's structure and ground state.", "The crystal's relaxation moved far from the starting structure."]}, "run_times": {"this_property": ["Our DFT code, HSE06 single point with band energies, 2 runs (20 atoms, 18 k-points, bands at 7 k-points, spin-polarised): 8.8 to 9.4 min each on 16 vCPUs (Intel Xeon).", "Our DFT code, PBEsol+U single point, 2 runs (20 atoms, 8 k-points, spin-polarised): 22 to 28 s each on 4 vCPUs (Intel Xeon).", "Our DFT code, PBEsol+U search for the lowest filling of the orbitals (20 atoms, 8 k-points, spin-polarised, light settings): 83 s on 4 vCPUs (Intel Xeon).", "Together these used 5.0 vCPU-hours."]}}